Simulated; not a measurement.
{"formula": "Co2P5O15", "space_group": "P2/c", "property": "magnetic ground state among collinear orders", "method": {"name": "r²SCAN+U (U = 2.3 eV on Co)", "program": "dft", "known_error": "On oxides and halides with a U in our tests, it told rightly whether a magnet has a net moment or is an antiferromagnet in 158 of 184, missed measured ordered moments by 0.3 μB on average, and gave an order to 10 of 11 that really have none. Its competing phases and elements may have used any of our builds. Put on one zero, their energies agreed within 0.13 meV per atom in nine of ten, but about one magnetic run in fifty ended in another state."}, "notes": ["The moments are spins alone, and a site's is that within a sphere whose radius is about 0.4 of its atom's shortest bond.", "A label such as O2 counts that element's sites, in the structure's order."], "caution": "Some of these results are doubtful; see the notes after them.", "structure": {"cell": {"a": 5.236, "b": 7.953, "c": 13.302, "beta": 106.39}, "sites": [["Co", "4g", 0.0764, 0.21, 0.4727], ["P", "2e", 0, 0.4267, 0.25], ["P", "4g", 0.3554, 0.3242, 0.8916], ["P", "4g", 0.5097, 0.018, 0.3593], ["O", "2f", 0.5, 0.099, 0.25], ["O", "4g", 0.0669, 0.3351, 0.1633], ["O", "4g", 0.1607, 0.3022, 0.9531], ["O", "4g", 0.2001, 0.0099, 0.5838], ["O", "4g", 0.2468, 0.4489, 0.7965], ["O", "4g", 0.3556, 0.125, 0.4115], ["O", "4g", 0.3586, 0.1546, 0.8253], ["O", "4g", 0.3636, 0.3679, 0.5531]], "relaxed_in": "r²SCAN+U (U = 2.3 eV on Co)", "starting_structure": "a calculated one from the Materials Project"}, "values": {"magnetic_order": "antiferromagnetic", "kind_of_order_is_decided_in_this_method": false, "net_moment_μB_per_formula_unit": 0.0, "site_moments_μB": {"Co": [2.86, -2.86], "O2": [0.05, -0.05], "O3": [0.07, -0.07], "O6": [0.05, -0.05], "O8": [0.06, -0.06]}, "list_of_orders": [{"order": "the ground state's order (spins opposed in all of the Co–Co pairs at 3.56 Å, all at 4.77 Å and none at 5.75 Å)", "energy_meV_per_magnetic_atom": -2.3}, {"order": "spins opposed in all of the Co–Co pairs at 3.56 Å, none at 4.77 Å and all at 5.75 Å", "energy_meV_per_magnetic_atom": -2.1}, {"order": "spins opposed in all of the Co–Co pairs at 3.56 Å, none at 4.77 Å and none at 5.75 Å", "energy_meV_per_magnetic_atom": -2.1}, {"order": "spins opposed in all of the Co–Co pairs at 3.56 Å, all at 4.77 Å and all at 5.75 Å", "energy_meV_per_magnetic_atom": -1.7}, {"order": "parallel spins", "energy_meV_per_magnetic_atom": 0}]}, "ground_state": {"method": "r²SCAN+U", "program": "dft", "energy_above_hull_meV_per_atom": 29}, "notes_on_the_results": {"notes": ["By their coarse meshes of k-points, the list's energies can be several meV off.", "The magnetic order is undecided, since the lowest states are too close to rank with confidence. One of them has a net moment of 3.5 μB per formula unit, and the values are for another. Spins are opposed in all of the Co–Co pairs at 3.56 Å and in all at 4.77 Å. The spins form alternating (010) layers, 3.3 to 4.6 Å apart.", "This is the lowest state found from 18 collinear starts. The list's distances and energies, per Co, are from rougher runs with fewer k-points, on the structure relaxed from parallel spins. With the full k-points, and relaxed only where that promised a gain, this state lies 2.2 meV per Co below parallel spins. Relaxing this order promised next to no gain, so its structure is the one to which the parallel start relaxed. The list leaves out further states, from −1.0 up.", "The electrons with a U may settle in several states, and this is the lowest that a search found in this cell.", "The ground state's Fermi level lies about 0.2 eV above a gap of about 0.5 eV, with 2 electrons between them for every 44 atoms, and about 0.2 eV below a gap of about 2.3 eV, with 2 holes between them for every 44 atoms. A functional without exact exchange, or a high symmetry, can spread out a carrier that the real crystal traps.", "The crystal comes out as a metal with its U, which suits insulators: a U favours moments, and an order of charges or orbitals that would open a gap can be missed."]}}